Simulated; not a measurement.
{"formula": "Rh4Sn3Ge", "space_group": "Pm", "property": "optical response and colour of a metal", "method": {"name": "r²SCAN", "program": "dft", "known_error": "In our tests on 21 metals, its reflectance near 633 nm missed the measured one by 4 percentage points in the median, but by 19 to 28 in copper, TiN and AuAl₂, and in an earlier test by 38 in VN."}, "notes": ["The spectrum is that of independent particles, without local fields or spin–orbit coupling. The free electrons' damping isn't calculated, but taken as 0.1 eV. The transitions between bands are smeared by 0.1 eV, and their lifetimes, which would smooth peaks and dips, are left out.", "A reflectance is a flat surface's at normal incidence, and the colour is that of its mirror reflection in daylight. They and ε are means over polarisations. The film is free-standing and has that mean ε, and the sunlight is AM1.5G. The sphere is far smaller than the wavelength, and a value for a range is a mean over photon energy.", "The lowest plasmon is taken as the first energy at which ε₁ rises through zero with an ε₂ under 2, or under 5 if that zero is sharp. The strongest peak of energy loss can lie far higher. Over 8 eV ε₁ often grazes zero, so the plasmon can be many eV wide, and another zero could have counted. Its energy hasn't been tested against measurement."], "values": {"unscreened_plasma_energy_of_free_electrons_eV": 4.97, "least_unscreened_plasma_energy_over_polarisations_eV": 2.84, "polarisation_of_plasmon_and_onset": "in the direction in which the crystal conducts best", "lowest_plasmon_eV": 16.58, "interband_onset_eV": null, "reflectance_percent": {"450 nm": 47, "550 nm": 54, "633 nm": 56, "650 nm": 57}, "permittivity_at_633_nm": {"ε1": -1.0, "ε2": 17}, "interband_ε2": {"0.5 eV": 22, "0.75 eV": 12, "1 eV": 16, "1.25 eV": 28, "1.5 eV": 22, "2 eV": 17, "3 eV": 11, "5 eV": 11}, "plasmonic_quality_−ε1/ε2_at_633_nm": 0.06, "colour_CIELAB": {"L*": 78, "a*": -1, "b*": 6, "C*": 7}, "sunlight_absorbed_by_an_opaque_piece_percent": 44, "daylight_through_a_10_nm_film_percent": 29, "width_of_hyperbolic_range_eV": 0.0, "absorption_of_a_small_sphere_in_water_um2_per_um3": {"400 to 700 nm": 17, "700 to 1350 nm": 4.5}, "mean_interband_ε2_from_800_to_2500_nm": 19}, "structure": {"cell": {"a": 5.788, "b": 3.796, "c": 6.531, "beta": 90.19}, "sites": [["Rh", "1a", 0, 0, 0], ["Rh", "1a", 0.4799, 0, 0.9413], ["Rh", "1b", 0.0094, 0.5, 0.4647], ["Rh", "1b", 0.4924, 0.5, 0.5366], ["Sn", "1a", 0.2896, 0, 0.3161], ["Sn", "1a", 0.7851, 0, 0.6464], ["Sn", "1b", 0.7094, 0.5, 0.1533], ["Ge", "1b", 0.2097, 0.5, 0.8239]], "relaxed_in": "r²SCAN", "starting_structure": "a calculated one from the Open Quantum Materials Database"}, "ground_state": {"method": "r²SCAN", "program": "dft", "energy_above_hull_meV_per_atom": 40, "magnetic_order": "none"}, "notes_on_the_results": {"notes": ["The free electrons' plasma energy is 4.97 eV (6.2 along b, 5.2 along c and 2.8 along a). The plasmon is given for light polarised in the direction in which the crystal conducts best. That polarisation's ε₁ first rises through zero at 3.09 eV, but with an ε₂ of 8.4 that is too damped to count as a plasmon. The lowest zero that is sharp, or has little loss, is the plasmon at 16.58 eV.", "Up to 8 eV, the mean ε₂ of the transitions between bands has a local peak of 28 at 1.2 eV. For light polarised in the direction in which the crystal conducts best, the ε₂ of the transitions between bands is already over 1 at 0.3 eV, the lowest energy that is looked at, so no onset is given. A clear window, in which it stays under 1 just above the plasmon, is looked for only where the plasmon lies under 5 eV.", "At 633 nm, by axis, ε is −8.9 + 15i along b, −6.9 + 23i along c and 13 + 14i along a. Depending on the polarisation, the reflectance runs from 43 to 63%, a contrast of 21 points by the unrounded values.", "The absorption of a small sphere of it in water has no strong, clear peak between 0.5 and 5 eV, but rises to 46 μm² per μm³ by 5 eV. The sphere's plasmon needs ε₁ near −3.5 and a small ε₂.", "From 0.83 eV to 3.21 eV, ε₁ is negative for one polarisation and positive for another, and that is the widest of several such stretches. But to count as hyperbolic it has to be larger in size than ε₂ in both, and no such range is 0.05 eV wide. Within that stretch it comes nearest at 1.76 eV, where ε is −13 + 18i along b and 13 + 13i at 4° from a."]}, "run_times": {"this_property": ["r²SCAN single point with independent-particle optics (8 atoms, 420 k-points, 210-point k-mesh for the optics, 127 bands, k·p interpolation between the k-points): 2.2 min on 4 vCPUs (AMD EPYC)."]}}